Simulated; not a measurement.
{"series": "Monolayers with C on the site of a cation beside H as an adatom", "what_changes": "the host", "about": "These values are gathered from the members' own records, and the series may have further members that aren't given here. A pair of members is compared in the methods that have both. The methods disagree on it if two put it in opposite orders, each by more than any stated margin, and it's otherwise too close to tell if one is within that margin. Signs are counted likewise. A percentage is null where the mean size is within the margin. Agreement between methods doesn't show that they're right.", "quantities": [{"quantity": "the neutral defect's formation energy, with every element from its own phase, in eV", "methods_and_checks": ["Plane-wave DFT, of single defects or pairs in free-standing monolayers, in cells of 72 to 252 sites at Γ, with no spin–orbit coupling. Each charge's lowest shape and spin was searched for, and charged cells are corrected to a lone defect. HSE06, r²SCAN+rVV10 and rev-vdW-DF2 are relaxed on their own lattices. The screened hybrid, whose exact exchange follows the sheet's screening, is a single point on HSE06's structure. X_Y is X on a site of Y, v a vacancy, ad an adatom and i an interstitial. The levels missed their lab check, by about 15% of the gap against 12 that were measured on substrates, and ordered those no better than chance. HSE06's type of doping was right in 24 of 26 cases. No formation energy was checked against a measurement."], "members": [{"member": "C_B–H_ad in h-BN", "HSE06": 3.12, "r²SCAN+rVV10": 3.22, "rev-vdW-DF2": 3.09}, {"member": "C_In–H_ad in InSe", "note": "At the charge 0 the same atoms were 1.8 eV lower as another defect, in HSE06, which isn't counted.", "HSE06": 5.48, "r²SCAN+rVV10": 5.41, "rev-vdW-DF2": 4.95}, {"member": "C_Sn–H_ad in SnS₂", "HSE06": 4.22, "r²SCAN+rVV10": 4.37, "rev-vdW-DF2": 3.84}], "agreement": {"margin": 0.1, "all methods": {"on_each_member's_sign": {"agree": 3, "disagree": 0}, "on_each_pair's_order": {"agree": 3, "disagree": 0}}, "r²SCAN+rVV10 against HSE06": {"on_each_member's_sign": {"agree": 3, "disagree": 0}, "on_each_pair's_order": {"agree": 3, "disagree": 0}, "mean_difference": 0.06, "mean_absolute_difference_as_percent_of_the_mean_size": 2.5, "mean_absolute_difference_in_changes_between_members_as_percent_of_their_mean_size": 9.3}, "rev-vdW-DF2 against HSE06": {"on_each_member's_sign": {"agree": 3, "disagree": 0}, "on_each_pair's_order": {"agree": 3, "disagree": 0}, "mean_difference": -0.313, "mean_absolute_difference_as_percent_of_the_mean_size": 7.3, "mean_absolute_difference_in_changes_between_members_as_percent_of_their_mean_size": 21.2}}}, {"quantity": "the (+1/0) level, in eV above the middle of each method's own gap", "methods_and_checks": ["Plane-wave DFT, of single defects or pairs in free-standing monolayers, in cells of 72 to 252 sites at Γ, with no spin–orbit coupling. Each charge's lowest shape and spin was searched for, and charged cells are corrected to a lone defect. HSE06, r²SCAN+rVV10 and rev-vdW-DF2 are relaxed on their own lattices. The screened hybrid, whose exact exchange follows the sheet's screening, is a single point on HSE06's structure. X_Y is X on a site of Y, v a vacancy, ad an adatom and i an interstitial. The levels missed their lab check, by about 15% of the gap against 12 that were measured on substrates, and ordered those no better than chance. HSE06's type of doping was right in 24 of 26 cases. No formation energy was checked against a measurement."], "members": [{"member": "C_B–H_ad in h-BN", "note": "HSE06's gap is 5.67 eV. At the charge +1, r²SCAN+rVV10 has another shape or spin than HSE06, and rev-vdW-DF2 starts from that. At the charge +1 the carrier is lower when spread over the cell in r²SCAN+rVV10, where a higher state that holds it is counted. In HSE06 the charge +1 is never the lowest (negative U).", "HSE06": -3.41, "screened hybrid": -3.35, "r²SCAN+rVV10": -3.6, "rev-vdW-DF2": -3.29}, {"member": "C_In–H_ad in InSe", "note": "HSE06's gap is 2.27 eV. At the charge +1 the same atoms were 0.2 eV lower as another defect, in HSE06, which isn't counted. At the charge 0 the same atoms were 1.8 eV lower as another defect, in HSE06, which isn't counted.", "HSE06": 0.08, "screened hybrid": 0.13, "r²SCAN+rVV10": -0.04, "rev-vdW-DF2": -0.04}, {"member": "C_Sn–H_ad in SnS₂", "note": "HSE06's gap is 2.52 eV.", "HSE06": 0.22, "screened hybrid": 0.16, "r²SCAN+rVV10": 0.13, "rev-vdW-DF2": 0.13}], "agreement": {"margin": 0.1, "all methods": {"on_each_member's_sign": {"agree": 2, "disagree": 0, "too_close_to_tell": 1}, "on_each_pair's_order": {"agree": 2, "disagree": 0, "too_close_to_tell": 1}}, "screened hybrid against HSE06": {"on_each_member's_sign": {"agree": 2, "disagree": 0, "too_close_to_tell": 1}, "on_each_pair's_order": {"agree": 2, "disagree": 0, "too_close_to_tell": 1}, "mean_difference": 0.0167, "mean_absolute_difference_as_percent_of_the_mean_size": 4.6, "mean_absolute_difference_in_changes_between_members_as_percent_of_their_mean_size": 3.3}, "r²SCAN+rVV10 against HSE06": {"on_each_member's_sign": {"agree": 2, "disagree": 0, "too_close_to_tell": 1}, "on_each_pair's_order": {"agree": 3, "disagree": 0}, "mean_difference": -0.133, "mean_absolute_difference_as_percent_of_the_mean_size": 10.8, "mean_absolute_difference_in_changes_between_members_as_percent_of_their_mean_size": 2.8}, "rev-vdW-DF2 against HSE06": {"on_each_member's_sign": {"agree": 2, "disagree": 0, "too_close_to_tell": 1}, "on_each_pair's_order": {"agree": 3, "disagree": 0}, "mean_difference": -0.03, "mean_absolute_difference_as_percent_of_the_mean_size": 8.9, "mean_absolute_difference_in_changes_between_members_as_percent_of_their_mean_size": 6.6}}}, {"quantity": "the (0/-1) level, in eV above the middle of each method's own gap", "methods_and_checks": ["Plane-wave DFT, of single defects or pairs in free-standing monolayers, in cells of 72 to 252 sites at Γ, with no spin–orbit coupling. Each charge's lowest shape and spin was searched for, and charged cells are corrected to a lone defect. HSE06, r²SCAN+rVV10 and rev-vdW-DF2 are relaxed on their own lattices. The screened hybrid, whose exact exchange follows the sheet's screening, is a single point on HSE06's structure. X_Y is X on a site of Y, v a vacancy, ad an adatom and i an interstitial. The levels missed their lab check, by about 15% of the gap against 12 that were measured on substrates, and ordered those no better than chance. HSE06's type of doping was right in 24 of 26 cases. No formation energy was checked against a measurement."], "members": [{"member": "C_B–H_ad in h-BN", "note": "HSE06's gap is 5.67 eV. In rev-vdW-DF2 electrons reach far into the cell's vacuum, so that state may not be bound. At the charge -1 the carrier is lower when spread over the cell in HSE06, where a higher state that holds it is counted.", "HSE06": 3.61, "screened hybrid": 3.82, "r²SCAN+rVV10": 3.16, "rev-vdW-DF2": 3.17}, {"member": "C_In–H_ad in InSe", "note": "HSE06's gap is 2.27 eV. At the charge 0 the same atoms were 1.8 eV lower as another defect, in HSE06, which isn't counted. At the charge -1 the same atoms were 1.6 eV lower as another defect, in r²SCAN+rVV10's rough search, which isn't counted.", "HSE06": 1.35, "screened hybrid": 1.21, "r²SCAN+rVV10": 1.28, "rev-vdW-DF2": 1.56}, {"member": "C_Sn–H_ad in SnS₂", "note": "HSE06's gap is 2.52 eV. At the charge -1 the same atoms were 1.2 eV lower as another defect, in r²SCAN+rVV10's rough search, which isn't counted.", "HSE06": 1.07, "screened hybrid": 1.11, "r²SCAN+rVV10": 0.92, "rev-vdW-DF2": 0.75}], "agreement": {"margin": 0.1, "all methods": {"on_each_member's_sign": {"agree": 3, "disagree": 0}, "on_each_pair's_order": {"agree": 2, "disagree": 0, "too_close_to_tell": 1}}, "screened hybrid against HSE06": {"on_each_member's_sign": {"agree": 3, "disagree": 0}, "on_each_pair's_order": {"agree": 2, "disagree": 0, "too_close_to_tell": 1}, "mean_difference": 0.0367, "mean_absolute_difference_as_percent_of_the_mean_size": 6.5, "mean_absolute_difference_in_changes_between_members_as_percent_of_their_mean_size": 13.8}, "r²SCAN+rVV10 against HSE06": {"on_each_member's_sign": {"agree": 3, "disagree": 0}, "on_each_pair's_order": {"agree": 3, "disagree": 0}, "mean_difference": -0.223, "mean_absolute_difference_as_percent_of_the_mean_size": 11.1, "mean_absolute_difference_in_changes_between_members_as_percent_of_their_mean_size": 15.0}, "rev-vdW-DF2 against HSE06": {"on_each_member's_sign": {"agree": 3, "disagree": 0}, "on_each_pair's_order": {"agree": 3, "disagree": 0}, "mean_difference": -0.183, "mean_absolute_difference_as_percent_of_the_mean_size": 16.1, "mean_absolute_difference_in_changes_between_members_as_percent_of_their_mean_size": 25.6}}}]}